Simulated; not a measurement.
{"formula": "Sr4Pt3Au", "space_group": "Pmm2", "property": "plasma frequency and Fermi velocity", "method": {"name": "r²SCAN", "program": "The DFT code and BoltzTraP2 26.3.1", "known_error": "In our tests on 28 metals, its plasma frequencies missed the measured ones by 13% in the median and were mostly too high, most of all in the magnets Fe and FeSn, at 1.7 and 2.6 times the measured."}, "notes": ["BoltzTraP2 interpolated the bands from 177 irreducible k-points. The sums over the Fermi surface are at 300 K, without spin–orbit coupling. The plasma frequency is Drude's, unscreened. All electrons are taken to have one mean free path λ, which isn't calculated. Correlations that make electrons heavier are left out."], "structure": {"cell": {"a": 4.228, "b": 4.538, "c": 11.275}, "sites": [["Sr", "1a", 0, 0, 0], ["Sr", "1b", 0, 0.5, 0.292], ["Sr", "1c", 0.5, 0, 0.506], ["Sr", "1d", 0.5, 0.5, 0.7746], ["Pt", "1a", 0, 0, 0.719], ["Pt", "1b", 0, 0.5, 0.5689], ["Pt", "1c", 0.5, 0, 0.2175], ["Au", "1d", 0.5, 0.5, 0.0691]], "relaxed_in": "r²SCAN", "starting_structure": "a calculated one from the Alexandria database"}, "values": {"plasma_frequency_eV": 3.32, "rms_fermi_velocity_1e5_m_per_s": 6.43, "resistivity_times_mean_free_path_1e-16_ohm_m2": 30.3, "lowest_plasma_frequency_eV": 2.39, "highest_plasma_frequency_eV": 3.94, "resistivity_times_mean_free_path_along_best_axis_1e-16_ohm_m2": 23.0, "resistivity_times_mean_free_path_along_worst_axis_1e-16_ohm_m2": 51.7}, "ground_state": {"method": "r²SCAN", "program": "dft", "energy_above_hull_meV_per_atom": 12, "magnetic_order": "none"}, "notes_on_the_results": {"notes": ["The plasma frequency is 3.94 eV along b, 3.46 along a and 2.39 along c, with a root mean square of 3.32. On their own k-mesh, these sums have 0.28 states per eV and atom at the Fermi level.", "The resistivity times λ is 23.0 × 10⁻¹⁶ Ω m² along b, 27.6 along a and 51.7 along c, with a harmonic mean of 30.3."]}, "run_times": {"this_property": ["r²SCAN single point with band energies (8 atoms, 210 k-points, bands at 72 k-points): 40 s on 4 vCPUs (AMD EPYC).", "r²SCAN single point with band energies, 2 runs (8 atoms, 210 k-points): 12 s (bands at 177 k-points) and 23 s (bands at 320 k-points) on 16 vCPUs (AMD EPYC).", "BoltzTraP2, band interpolation and Boltzmann transport, 2 runs (8 atoms, 2 bands): 4 s (72 irreducible k-points) and 4 s (177 irreducible k-points) on 4 vCPUs (AMD EPYC).", "Together these used 13 vCPU-minutes."]}}